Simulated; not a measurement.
{"formula": "GaV4N2S", "space_group": "P-6m2", "property": "band gap", "method": {"name": "HSE06, without phonons or spin–orbit coupling", "program": "dft", "known_error": "In our tests HSE06 left no gap in two magnets that are measured to have one of about 1 eV or more."}, "notes": ["The calculation keeps the crystal's symmetry, so it could miss a gap that needs orbitals or charges to order, or atoms to pair.", "The remaining notes are on the crystal's structure and ground state.", "r²SCAN can give a metal moments that are too large, or that the real one lacks, and can choose the wrong order."], "caution": "The crystal's structure or ground state is in some doubt; see the notes after the results.", "values": {"band_gap_eV": 0.0}, "structure": {"cell": {"a": 3.084, "c": 11.55}, "sites": [["Ga", "1a", 0, 0, 0], ["V", "2g", 0, 0, 0.3516], ["V", "2h", "1/3", "2/3", 0.1796], ["N", "2i", "2/3", "1/3", 0.2641], ["S", "1d", "1/3", "2/3", 0.5]], "relaxed_in": "r²SCAN", "starting_structure": "a calculated one from the Open Quantum Materials Database"}, "ground_state": {"method": "r²SCAN", "program": "dft", "energy_above_hull_meV_per_atom": 135, "band_gap_eV": 0.0, "magnetic_order": "antiferromagnetic", "kind_of_order_is_decided_in_this_method": false}, "notes_on_the_results": {"notes": ["The remaining notes are on the crystal's structure and ground state.", "The magnetic order is undecided, since the lowest states are too close to rank with confidence."]}, "run_times": {"this_property": ["HSE06 single point with band energies (16 atoms, 162 k-points, bands at 7 k-points, spin-polarised): 2.9 min on 16 vCPUs (AMD EPYC).", "PBEsol+U single point, 3 runs (16 atoms, 25 k-points, spin-polarised): 11 to 43 s each on 4 vCPUs (AMD EPYC), summing to 86 s.", "PBEsol+U search for the lowest filling of the orbitals (16 atoms, 25 k-points, spin-polarised, light settings): 6.8 min on 4 vCPUs (AMD EPYC).", "PBEsol+U single point (16 atoms, 25 k-points, spin-polarised): 14 s on 4 vCPUs (AMD EPYC).", "HSE06 single point (16 atoms, 162 k-points, spin-polarised): 56 s on 16 vCPUs (AMD EPYC).", "Together these used 94 vCPU-minutes."]}}